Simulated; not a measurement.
{"material": "amorphous Fe₇₀Co₁₇B₈Hf₅", "nominal_atomic_percent": {"B": 8.0, "Co": 17.0, "Fe": 70.0, "Hf": 5.0}, "how_its_cells_were_made": "The learned potential PET-OMat-S 1.0 cooled 4 melts of about 100 atoms (starting temperature 2700 to 2900 K) at 74 to 81 K/ps, with its pressure corrected to DFT's, to 45% of their starting temperature, and then to 300 K in a few ps. VASP, in r²SCAN at one k-point, with collinear spin from a ferromagnetic start, then relaxed each glass's atoms and volume at 0 K. So fast a quench leaves more disorder than a real glass has, and the composition may really crystallise or unmix.", "cell": "Number 2 of 4. One cell's values scatter about the glass's.", "atoms_in_the_cell": {"B": 8, "Co": 18, "Fe": 72, "Hf": 5}, "structure": {"method": "A learned potential's quench, relaxed in r²SCAN by VASP.", "cubic_cell_side_angstrom": 10.655, "positions_angstrom": {"B": [[1.27, 7.71, 5.87], [3.16, 9.82, 0.15], [7.46, 8.69, 2.43], [5.46, 10.64, 3.78], [2.87, 5.8, 3.78], [7.9, 5.55, 10.07], [4.03, 2.69, 9.26], [9.44, 3.21, 8.04]], "Co": [[0.7, 0.87, 4.84], [9.06, 6.88, 0.29], [4.22, 6.44, 7.65], [10.17, 0.29, 9.23], [7.29, 7.05, 3.78], [2.15, 8.1, 10.4], [8.23, 5.13, 2.26], [2.27, 10.08, 8.61], [5.03, 4.47, 9.29], [5.27, 3.46, 4.57], [1.09, 10.28, 0.2], [6.99, 10.6, 2.47], [9.3, 9.73, 3.37], [8.46, 1.29, 7.9], [0.2, 4.29, 6.96], [1.31, 2.22, 3.0], [10.19, 6.82, 6.93], [6.34, 5.63, 7.25]], "Fe": [[7.54, 4.05, 8.6], [4.87, 9.56, 5.42], [3.29, 0.19, 3.73], [1.32, 4.64, 3.45], [6.82, 3.9, 0.17], [6.01, 1.94, 8.61], [3.31, 7.78, 4.15], [1.74, 7.02, 8.01], [6.9, 0.18, 6.63], [0.06, 3.33, 4.87], [2.58, 9.06, 2.1], [4.38, 7.79, 1.01], [4.23, 8.53, 9.17], [7.28, 9.26, 4.76], [1.43, 9.33, 4.54], [4.86, 6.11, 3.18], [4.82, 5.28, 0.89], [6.88, 2.89, 6.37], [3.42, 1.67, 7.66], [0.41, 8.12, 1.32], [9.29, 10.63, 5.63], [2.98, 4.0, 10.62], [6.03, 6.63, 9.71], [8.49, 2.03, 10.05], [7.93, 2.33, 1.8], [9.88, 8.2, 5.06], [9.93, 3.56, 2.61], [4.0, 5.3, 5.47], [9.08, 2.28, 6.01], [1.01, 7.15, 3.59], [8.12, 3.5, 4.17], [0.63, 9.39, 6.91], [6.54, 0.94, 0.36], [4.38, 0.5, 9.86], [8.72, 9.12, 7.31], [6.67, 5.19, 4.97], [4.75, 10.35, 7.65], [3.23, 8.36, 6.7], [6.44, 8.93, 0.4], [2.72, 1.27, 1.45], [4.83, 3.63, 7.12], [9.81, 5.36, 8.83], [3.52, 3.87, 2.57], [9.17, 7.54, 2.63], [4.93, 1.34, 5.7], [6.18, 4.05, 2.5], [8.62, 4.73, 6.52], [0.3, 3.24, 9.56], [3.42, 6.28, 9.85], [7.16, 10.2, 9.07], [5.0, 1.84, 2.94], [4.81, 2.58, 0.58], [5.46, 7.28, 5.43], [10.56, 1.71, 0.87], [7.14, 1.31, 4.38], [9.62, 5.61, 4.41], [1.61, 5.72, 5.63], [10.56, 5.77, 1.85], [9.34, 4.23, 0.32], [1.16, 3.78, 1.18], [6.18, 8.36, 7.47], [2.16, 1.72, 9.8], [4.66, 10.41, 1.57], [9.47, 1.37, 3.4], [6.75, 6.75, 1.46], [0.98, 5.84, 10.31], [2.67, 0.08, 6.15], [0.72, 10.59, 2.5], [8.1, 6.98, 8.47], [7.93, 7.08, 6.04], [5.42, 8.63, 3.09], [2.47, 6.2, 1.68]], "Hf": [[0.68, 1.59, 7.37], [2.72, 2.85, 5.22], [2.44, 4.31, 8.08], [8.93, 10.13, 0.79], [10.42, 8.33, 9.27]]}}, "density": {"method": "The volume that VASP's r²SCAN gave after the learned potential's quench.", "known_error": "Against 31 measured amorphous metals it was 3% high on average, and its root-mean-square error in a change was 9%.", "g_per_cm3": 8.32}}